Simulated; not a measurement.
{"formula": "MgCdTe2", "space_group": "Cm", "property": "self-trapping of a carrier as a small polaron", "of": {"carrier": "hole"}, "method": {"name": "r²SCAN+rVV10 supercell at one k-point, searched from several distortions in PBEsol, with the carrier's self-interaction avoided by taking its energy from an orbital of the distorted, neutral cell and its forces from a run with a twentieth of it", "program": "VASP 6.6.1, with our DFT code for the permittivities", "known_error": "In 34 cases in oxides and halides, of which only three were free holes, it agreed with measurement on whether a carrier traps itself."}, "notes": ["A starting distortion around a single atom was calculated for Te, and for no other element. A lower state may have been missed, since the starting structures covered three of the four sites of Te.", "Only a few of the crystal's bonds and sites were distorted, so a trap elsewhere isn't ruled out.", "The values leave out spin–orbit coupling.", "The remaining notes are on the crystal's structure and ground state.", "The gap in r²SCAN+rVV10 is typically 20 to 30% too narrow, by our tests.", "With spin–orbit coupling a gap in r²SCAN+rVV10 is usually too narrow, so it needn't be nearer the real one than the gap without."], "structure": {"cell": {"a": 15.197, "b": 4.586, "c": 7.92, "beta": 100.07}, "sites": [["Mg", "2a", 0, 0, 0], ["Mg", "2a", 0.2507, 0, 0.7508], ["Cd", "2a", 0.5011, 0, 0.5003], ["Cd", "2a", 0.7504, 0, 0.2471], ["Te", "2a", 0.065, 0, 0.6922], ["Te", "2a", 0.3123, 0, 0.4398], ["Te", "2a", 0.5613, 0, 0.1826], ["Te", "2a", 0.814, 0, 0.9322]], "relaxed_in": "r²SCAN+rVV10", "starting_structure": "a calculated one from the Alexandria database"}, "values": {"trapping_energy_eV": 0.0}, "ground_state": {"method": "r²SCAN+rVV10", "program": "our DFT code", "energy_above_hull_meV_per_atom": 2, "magnetic_order": "none"}, "notes_on_the_results": {"notes": ["The supercell has 48 atoms, and its images lie 12.1 Å apart. In that cell, at one mean-value k-point, away from Γ, VASP relaxed five starting distortions with PBEsol, in which none bound the hole, and then the likeliest of them with r²SCAN+rVV10. In r²SCAN+rVV10, at that k-point, the undistorted cell's highest filled orbital is 88% on Te and 10% on Cd, counting only what lies within spheres about the atoms.", "No self-trapped hole was found. From the likeliest starting structure it spread too far to count as localised in both functionals, even when the forces that it exerts on the atoms were artificially increased. So the trapping energy is given as 0. A large polaron, wider than the cell, isn't ruled out."]}, "run_times": {"this_property": ["Our DFT code, r²SCAN single point, 2 runs (8 atoms): 9 s (36 k-points) and 25 s (128 k-points) on 4 vCPUs.", "Our DFT code, r²SCAN single point with band energies (8 atoms, 36 k-points, bands at 100 k-points): 13 s on 16 vCPUs (AMD EPYC).", "Our DFT code, r²SCAN single point with band energies, 3 runs (8 atoms, 36 k-points): from 8 s (bands at 10 k-points) to 10 s (bands at 15 k-points) on 4 vCPUs (AMD EPYC), summing to 27 s.", "Our DFT code, r²SCAN DFPT Γ-point phonons, permittivity and Born charges with their ground state (8 atoms, 72 k-points, further k-points of its own for the field's response): 1.8 min on 16 vCPUs (AMD EPYC).", "pydefect, finite-size charge corrections: 3 s on 4 vCPUs (AMD EPYC)."]}}